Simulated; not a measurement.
{"formula": "Ti3MoAu", "space_group": "Cmcm", "property": "electric field gradients and quadrupole couplings", "method": {"name": "r²SCAN", "program": "dft", "known_error": "These runs use's own PAW data, which differ from the ground state's."}, "notes": ["The gradients are for atoms at rest. Vzz is the tensor's principal value of largest size. A coupling is the size of eQVzz/h, for the isotope's tabulated quadrupole moment Q (Stone, IAEA, INDC(NDS)-0833, 2021). A site's number counts its element's sites in the structure's order.", "Spin–orbit coupling is left out, which can move the gradients at and beside Au. In our tests it moved some heavy elements' by next to nothing, and Bi's in Bi₂Se₃ by over half."], "caution": "Some of these results are doubtful; see the notes after them.", "values": {"sites": {"Ti1": {"Vzz_1e21_V_per_m2": 0.3, "asymmetry": 0.05, "isotope": "49Ti", "quadrupole_coupling_size_MHz": 1.77, "highest_NQR_line_MHz": 0.38}, "Ti2": {"Vzz_1e21_V_per_m2": -0.11, "asymmetry": 0.24, "isotope": "49Ti", "quadrupole_coupling_size_MHz": 0.685, "highest_NQR_line_MHz": 0.146}, "Ti3": {"Vzz_1e21_V_per_m2": 2.04, "asymmetry": 0.17, "isotope": "49Ti", "quadrupole_coupling_size_MHz": 12.2, "highest_NQR_line_MHz": 2.61}, "Mo": {"Vzz_1e21_V_per_m2": -3.12, "asymmetry": 0.04, "isotope": "95Mo", "quadrupole_coupling_size_MHz": 1.66, "highest_NQR_line_MHz": 0.498}, "Au": {"Vzz_1e21_V_per_m2": -1.46, "asymmetry": 0.4, "Vzz_axis": "along a", "isotope": "197Au", "quadrupole_coupling_size_MHz": 19.4, "highest_NQR_line_MHz": 9.94}}}, "structure": {"cell": {"a": 4.462, "b": 16.199, "c": 4.455}, "sites": [["Ti", "4c", 0, 0.0522, 0.25], ["Ti", "4c", 0, 0.2496, 0.25], ["Ti", "4c", 0, 0.4468, 0.25], ["Mo", "4c", 0, 0.8472, 0.25], ["Au", "4c", 0, 0.6499, 0.25]], "relaxed_in": "r²SCAN", "starting_structure": "a calculated one from the Alexandria database"}, "ground_state": {"method": "r²SCAN", "program": "dft", "energy_above_hull_meV_per_atom": 76, "magnetic_order": "none"}, "notes_on_the_results": {"notes": ["By Löwdin's projections in the DFT code, Au's d orbitals hold 9.44 electrons, and dxy + dx²−y² − (dxz + dyz)/2 − dz² is 0.00, with z along the axis of Vzz. These counts move charge from anions to cations, so they compare only between sites with like neighbours, and to about 0.03 electron. A positive imbalance makes Vzz more positive, but uneven p orbitals, which aren't counted, often outweigh it.", "The gradient at Au is less sure than the known error says. Those of linear gold(I) were 11 to 38% too small, and those of square-planar gold(III) up to 1.9 mm/s off, most of all where the measured one is near zero.", "At Ti1, Ti2, Ti3 and Mo, a coarser mesh of k-points may change the gradient by up to a quarter, or by 0.04 × 10²¹ V/m² where it is small."]}, "run_times": {"this_property": ["r²SCAN single point with electric field gradients (10 atoms, 2,688 k-points): 1.8 min on 4 vCPUs (Intel Xeon).", "r²SCAN single point with electric field gradients on a coarser k-mesh as a check (10 atoms, 1,188 k-points): 86 s on 4 vCPUs (Intel Xeon).", "r²SCAN single point (10 atoms, 512 k-points): 60 s on 4 vCPUs (Intel Xeon).", "Together these used 17 vCPU-minutes."]}}